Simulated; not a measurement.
{"formula": "Sc4Ti3O12", "space_group": "P1", "property": "effective masses", "method": {"name": "r²SCAN without spin–orbit coupling or phonons, as the bare bands' conductivity masses, averaged over each edge's carriers at 300 K", "program": "The DFT code and BoltzTraP2 26.3.1"}, "notes": ["A carrier's mass is the harmonic mean over directions.", "The distance to the next band is the least at one k-point, among the states within 0.1 eV of the edge.", "Coordinates of k are in the reciprocal axes of the conventional cell.", "The remaining notes are on the crystal's structure and ground state.", "In a wide-gap oxide of Ti, V, Nb, Ta, Mo or W, the gap in r²SCAN is typically 0 to 15% below the measured edge of absorption, by our tests."], "caution": "Some of these results are doubtful; see the notes after them.", "values": {"electron_mass_mₑ": 4.5, "electron_masses_by_direction_mₑ": {"at 19° from c": 2.6, "at 13° from a": 5.0, "at 12° from the normal to the ac plane": 12}, "electron_density_of_states_mass_mₑ": 4.2, "effective_density_of_conduction_states_at_300_K_per_cm3": 2.2e+20, "conduction_bottom_at": "zone-boundary point k = (0.5, 0, 0)", "distance_to_the_next_conduction_band_eV": 0.09, "hole_mass_mₑ": 3.1, "hole_masses_by_direction_mₑ": {"at 40° from the normal to the ac plane": 1.7, "at 46° from b": 4.2, "at 28° from the normal to the ab plane": 7.0}, "hole_density_of_states_mass_mₑ": 4.2, "effective_density_of_valence_states_at_300_K_per_cm3": 2.2e+20, "valence_top_at": "Γ", "distance_to_the_next_valence_band_eV": 0.03}, "structure": {"cell": {"a": 5.9, "b": 5.964, "c": 6.047, "alpha": 99.46, "beta": 99.46, "gamma": 99.24}, "sites": [["Sc", "1a", 0, 0, 0], ["Sc", "1a", 0.0886, 0.558, 0.2517], ["Sc", "1a", 0.5379, 0.2987, 0.1929], ["Sc", "1a", 0.6966, 0.8259, 0.48], ["Ti", "1a", 0.2371, 0.0823, 0.5354], ["Ti", "1a", 0.3799, 0.6952, 0.8723], ["Ti", "1a", 0.7578, 0.3969, 0.7301], ["O", "1a", 0.0672, 0.5952, 0.8982], ["O", "1a", 0.2058, 0.2609, 0.2992], ["O", "1a", 0.3013, 0.7736, 0.5581], ["O", "1a", 0.3523, 0.9964, 0.9845], ["O", "1a", 0.4299, 0.3696, 0.7609], ["O", "1a", 0.4641, 0.6295, 0.1806], ["O", "1a", 0.5732, 0.1259, 0.4758], ["O", "1a", 0.7017, 0.7489, 0.8107], ["O", "1a", 0.8083, 0.2816, 0.0219], ["O", "1a", 0.8169, 0.5036, 0.4576], ["O", "1a", 0.967, 0.869, 0.2859], ["O", "1a", 0.9871, 0.1099, 0.6848]], "relaxed_in": "r²SCAN", "starting_structure": "a calculated one from the Alexandria database"}, "ground_state": {"method": "r²SCAN", "program": "dft", "energy_above_hull_meV_per_atom": 16, "magnetic_order": "none"}, "notes_on_the_results": {"on_the_method": {"known_error": "We have no test on bands as narrow as its electrons' and holes', whose masses depend strongly on the functional, and whose real carriers often hop as small polarons."}}, "run_times": {"this_property": ["r²SCAN single point with band energies, 5 runs (19 atoms, 48 k-points): from 17 s (bands at 141 k-points) to 35 s (bands at 320 k-points) on 16 vCPUs (AMD EPYC), summing to 2.3 min.", "BoltzTraP2, band interpolation and Boltzmann transport (19 atoms, 8 bands, 663 irreducible k-points): 14 s on 4 vCPUs (AMD EPYC).", "Together these used 38 vCPU-minutes."]}}